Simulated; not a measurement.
{"formula": "CuAlTeO6", "space_group": "P4_2nm", "property": "electric field gradients and quadrupole couplings", "method": {"name": "r²SCAN", "program": "dft", "known_error": "In our tests on 74 crystals, none a known magnet or with a U, 83 quadrupole couplings lay typically 10% from the measured ones, but small ones can be far off, and in four salts with nearly degenerate d orbitals Fe's Mössbauer splittings were mostly 1.6 to 3 times too large."}, "notes": ["The gradients are for atoms at rest. Vzz is the tensor's principal value of largest size. A coupling is the size of eQVzz/h, for the isotope's tabulated quadrupole moment Q (Stone, IAEA, INDC(NDS)-0833, 2021). A site's number counts its element's sites in the structure's order.", "Spin–orbit coupling is left out, which can move the gradients at and beside Te. In our tests it moved some heavy elements' by next to nothing, and Bi's in Bi₂Se₃ by over half.", "The gradients are those of the magnetic state, whose order, uneven filling of the orbitals or slight distortion can give a site a gradient or an asymmetry that the structure's symmetry forbids. Where it makes a site's atoms differ, the largest is given. An NQR line leaves out the hyperfine field of that order, which would split it.", "The remaining notes are on the crystal's structure and ground state.", "r²SCAN can choose the wrong magnetic order, or give one to a crystal that really has none."], "caution": "Some of these results are doubtful; see the notes after them.", "structure": {"cell": {"a": 4.494, "c": 8.86}, "sites": [["Cu", "2a", 0, 0, 0], ["Al", "2a", 0, 0, 0.33], ["Te", "2a", 0, 0, 0.6658], ["O", "4c", 0.1901, 0.1901, 0.4972], ["O", "4c", 0.1957, 0.1957, 0.1713], ["O", "4c", 0.1988, 0.1988, 0.8285]], "relaxed_in": "r²SCAN", "starting_structure": "a calculated one from the Alexandria database"}, "values": {"sites": {"Cu": {"Vzz_1e21_V_per_m2": 0.45, "asymmetry": 0.54, "Vzz_axis": "along c", "isotope": "63Cu", "quadrupole_coupling_size_MHz": 2.38, "highest_NQR_line_MHz": 1.24}, "Al": {"Vzz_1e21_V_per_m2": -0.81, "asymmetry": 0.12, "isotope": "27Al", "quadrupole_coupling_size_MHz": 2.86, "highest_NQR_line_MHz": 0.856}, "Te": {"Vzz_1e21_V_per_m2": -4.29, "asymmetry": 0.73}, "O1": {"Vzz_1e21_V_per_m2": -12.9, "asymmetry": 0.83, "isotope": "17O", "quadrupole_coupling_size_MHz": 8.0, "highest_NQR_line_MHz": 2.18}, "O2": {"Vzz_1e21_V_per_m2": -11.8, "asymmetry": 0.93, "isotope": "17O", "quadrupole_coupling_size_MHz": 7.28, "highest_NQR_line_MHz": 1.95}, "O3": {"Vzz_1e21_V_per_m2": -12.9, "asymmetry": 0.68, "isotope": "17O", "quadrupole_coupling_size_MHz": 7.96, "highest_NQR_line_MHz": 2.22}}}, "ground_state": {"method": "r²SCAN", "program": "dft", "energy_above_hull_meV_per_atom": 21, "magnetic_order": "antiferromagnetic"}, "notes_on_the_results": {"notes": ["By Löwdin's projections, Cu's d orbitals hold 8.96 electrons, and dxy + dx²−y² − (dxz + dyz)/2 − dz² is +0.03, with z along the axis of Vzz. These counts move charge from anions to cations, so they compare only between sites with like neighbours, and to about 0.03 electron. A positive imbalance makes Vzz more positive, but uneven p orbitals, which aren't counted, often outweigh it.", "Where the asymmetry is near 1, Vzz's sign and axis say little.", "The remaining notes are on the crystal's structure and ground state.", "Without a U, the gap in r²SCAN of a compound with moments on an open d shell can be several times too narrow."]}, "run_times": {"this_property": ["r²SCAN single point with electric field gradients (36 atoms, 108 k-points, spin-polarised): 55 s on 16 vCPUs (AMD EPYC).", "r²SCAN single point (36 atoms, 108 k-points, spin-polarised): 69 s on 16 vCPUs (AMD EPYC).", "Together these used 33 vCPU-minutes."]}}